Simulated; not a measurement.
{"formula": "LiLa2FeO6", "space_group": "R-3", "property": "altermagnetism and spin splitting", "method": {"name": "r²SCAN+U (U = 2.5 eV on Fe)", "program": "dft", "known_error": "Its classing of a given order agreed with a second analysis for all 137 antiferromagnets in our tests, so it is as sure as the calculated order and structure."}, "notes": ["These values belong to the calculated collinear order, which may well not be the real one, and another order would have others.", "The remaining notes are on the crystal's structure and ground state.", "In our tests on oxides, the gap in r²SCAN with a U missed measured ones by 0.5 eV on average, and was about as often too wide as too narrow.", "r²SCAN+U can choose the wrong magnetic order, or give one to a crystal that really has none."], "structure": {"cell": {"a": 5.459, "c": 13.111}, "sites": [["Li", "3a", 0, 0, 0], ["La", "6c", 0, 0, 0.2497], ["Fe", "3b", 0, 0, 0.5], ["O", "18f", 0.0176, 0.4599, 0.2472]], "relaxed_in": "r²SCAN+U (U = 2.5 eV on Fe)", "starting_structure": "a calculated one from the Materials Project"}, "values": {"is_altermagnet": false, "largest_spin_moment_within_a_sphere_μB": 2.65}, "ground_state": {"method": "r²SCAN+U", "program": "dft", "energy_above_hull_meV_per_atom": 0, "magnetic_order": "antiferromagnetic"}, "notes_on_the_results": {"notes": ["In the calculated order, spins are opposed in 2/3 of the Fe–Fe pairs at 5.39 Å and in 2/3 at 5.46 Å. The real crystal's pattern can be another.", "It isn't an altermagnet, since a translation takes one spin's atoms to the other's, which makes the two spins' bands the same at every k-point. None of the orders that were searched is one."]}}